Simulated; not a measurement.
{"formula": "YCoSn", "space_group": "P-62m", "property": "magnetic moments under pressure", "method": {"name": "r²SCAN, from cells of slightly less and more volume with the shape and atoms relaxed, at 0 K", "program": "dft", "known_error": "In our tests of r²SCAN on three strongly magnetic metals, the net moment's fall with pressure was within 12% of the measured one in two of them, but three times too small in YFe₂, and in 29 crystals whose d ln m/d ln V was 1 or more, another meta-GGA found no magnetic order in half, and typically differed by a factor of two in the rest."}, "notes": ["The values leave out spin–orbit coupling.", "The remaining notes are on the crystal's structure and ground state.", "r²SCAN puts the magnetic metals Cr, Fe and Co too low in energy beside many of their compounds, so one that has been made can seem unstable, most of all where that element is among its competing phases.", "r²SCAN can give a metal moments that are too large, or that the real one lacks, and can choose the wrong order."], "caution": "Some of these results are doubtful; see the notes after them.", "values": {"log_moment_slope_with_log_volume": 1.19, "hydrostatic_bulk_modulus_GPa": 88.7}, "structure": {"cell": {"a": 7.308, "c": 3.929}, "sites": [["Y", "3f", 0.4006, 0, 0], ["Co", "1a", 0, 0, 0], ["Co", "2d", "1/3", "2/3", 0.5], ["Sn", "3g", 0.7468, 0, 0.5]], "relaxed_in": "r²SCAN", "starting_structure": "a calculated one from the Open Quantum Materials Database"}, "ground_state": {"method": "r²SCAN", "program": "dft", "energy_above_hull_meV_per_atom": 133, "magnetic_order": "antiferromagnetic"}, "notes_on_the_results": {"notes": ["With 2% less and more volume (steps of 0.02 in ln V), and the shape and atoms relaxed, in the same magnetic order, the pressure changes by +1.83 and −1.72 GPa, which is a bulk modulus of 88.7 GPa. Each 1% of volume changes a by 0.27% and c by 0.46%.", "The integral of the spin density's size, which is 0.47 μB per atom, changes by −2.51% when squeezed and by +2.26% when stretched, so d ln m/d ln V is 1.19.", "Its elastic constants didn't settle whether the structure is mechanically stable, and these results are for it with its symmetry kept.", "The remaining notes are on the crystal's structure and ground state.", "Another structure of this formula, one from the Materials Project in space group Pnma, lies 67 meV per atom below the crystal.", "In its magnetic order, a distortion strains the crystal by up to 0.7% and shifts atoms by up to 0.04 Å, which is averaged out in the structure that is given."]}, "run_times": {"this_property": ["r²SCAN relaxation in a fixed cell, 8 runs (18 atoms, 240 k-points, spin-polarised): from 3.8 min (3 steps) to 8.8 min (4 steps) on 16 vCPUs (Intel Xeon), summing to 47 min."]}}